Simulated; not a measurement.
{"formula": "K2Sn2O3", "space_group": "R-3m", "property": "surface energy and band edges", "of": {"face": "(0 1 -1 2)", "terminations": ["K2O, with Sn2O2 at 2.10 Å beneath it as cut", "Sn2O2, with K2O at 2.10 Å beneath it as cut"]}, "method": {"name": "r²SCAN on a slab, with HSE06 for the band edges that are marked so", "program": "dft", "known_error": "In our tests on ten faces, ionisation energies were on average 0.4 eV off in HSE06 and 0.8 in r²SCAN, and up to 1.1 and 1.7 too low (MgO), and seven faces' affinities 0.3 and 0.4 eV off on average, and up to 0.9 and 1.2; the surface energy is untested."}, "notes": ["The band edges are the crystal's own, and leave out the face's states in the gap, which either side may hold.", "The cut breaks 11.3 K–O (2.94 to 3.01 Å) and 2.8 Sn–O (2.04 Å) bonds per nm², for the two new faces together.", "The slab's two sides differ, so its energy and stress are their means, and any pair of numbers is in the order of the terminations.", "The slab is bare and stoichiometric. A learned potential (PET-OMat) chose its cut and starting positions, from which r²SCAN relaxed it, with its middle held. A reconstruction may have been missed.", "The remaining notes are on the crystal's structure and ground state.", "The gap in r²SCAN is typically 20 to 30% too narrow, by our tests.", "With spin–orbit coupling a gap in r²SCAN is usually too narrow, so it needn't be nearer the real one than the gap without."], "caution": "Some of these results are doubtful; see the notes after them.", "structure": {"cell": {"a": 6.014, "c": 14.265}, "sites": [["K", "3a", 0, 0, 0], ["K", "3b", 0, 0, 0.5], ["Sn", "6c", 0, 0, 0.2416], ["O", "9d", 0.5, 0, 0.5]], "relaxed_in": "r²SCAN", "starting_structure": "a measured one from the Crystallography Open Database", "slab": {"atoms": 42, "thickness_A": 25.2, "surface_cell": {"a": 5.89, "b": 6.01, "gamma": 90.0}}}, "values": {"mean_surface_energy_J_per_m2": 0.52, "ionisation_energy_eV": [2.0, 3.58], "electron_affinity_eV": [0.64, 2.22], "ionisation_energy_hse06_eV": [2.22, 3.67], "electron_affinity_hse06_eV": [0.5, 1.94], "empty_surface_states_below_conduction_bottom_eV": 0.65, "mean_tensile_surface_stress_averaged_over_directions_N_per_m": 0.3, "outer_atoms_move_out_from_slab_middle_A": [{"K": -0.14, "O": -0.05}, {"Sn": {"least": 0.07, "greatest": 0.69}, "O": -0.31}]}, "ground_state": {"method": "r²SCAN", "program": "dft", "energy_above_hull_meV_per_atom": 5, "magnetic_order": "none"}, "notes_on_the_results": {"notes": ["The lowest of the face's empty states lies only 1.29 eV under the lower of the two vacuum levels. If it's on that side, it may reach well outside the face.", "The values leave out spin–orbit coupling, which takes the crystal's gap from 1.36 to 1.25 eV, and can move both band edges.", "Another cut of this face gives 0.59 J/m².", "The remaining notes are on the crystal's structure and ground state.", "The crystal lies 5 meV per atom above another structure of this formula, one from the Materials Project in space group I2_13."]}, "run_times": {"this_property": ["The learned potential PET-OMat, first guess at the structure, which DFT may not use (7 atoms): 12 s on 4 vCPUs (Intel Xeon).", "The learned potential PET-OMat, screening and relaxations of candidate slabs, 3 runs (at most 128 atoms): from 2.2 min (1 face) to 5.8 min (12 faces) on 16 vCPUs, summing to 11 min.", "r²SCAN relaxation in a fixed cell, 8 runs (cell with vacuum): from 20 s (42 atoms, 6 k-points, 5 steps) to 4.5 min (98 atoms, 8 k-points, 8 steps) on 16 vCPUs (Intel Xeon), summing to 13 min.", "r²SCAN single point, 15 runs: from 18 s (70 atoms, 3 k-points, cell with vacuum) to 3.7 min (49 atoms, 81 k-points, cell with vacuum) on 16 vCPUs (Intel Xeon), summing to 15 min.", "r²SCAN single point, 7 runs: from 9 s (7 atoms, 80 k-points) to 54 s (28 atoms, 9 k-points, cell with vacuum) on 4 vCPUs (Intel Xeon), summing to 3.3 min.", "r²SCAN single point with band energies, 4 runs (cell with vacuum): from 47 s (42 atoms, 25 k-points, bands at 22 k-points) to 6.0 min (84 atoms, 15 k-points, bands at 18 k-points) on 16 vCPUs (Intel Xeon), summing to 12 min.", "r²SCAN single point with band energies, 2 runs (7 atoms, bands at 1 k-point): 6 s (98 k-points) and 6 s (4×4×4 k-mesh) on 4 vCPUs (Intel Xeon).", "HSE06 single point with band energies (7 atoms, 98 k-points, bands at 1 k-point): 12 s on 16 vCPUs (AMD EPYC).", "HSE06 single point, 4 runs (cell with vacuum): from 65 s (42 atoms, 4 k-points) to 5.2 min (56 atoms, 6 k-points) on 16 vCPUs (Intel Xeon), summing to 11 min.", "Together these used 17 vCPU-hours.", "These runs were for 5 cuts of its faces together."]}}